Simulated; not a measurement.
{"formula": "La2N2S", "space_group": "C2/c", "property": "band gap", "method": {"name": "HSE06, without phonons or spin–orbit coupling, but for the values that name the coupling", "program": "dft", "known_error": "In our tests on 150 semiconductors to which it gave 1 to 4 eV, HSE06 missed the measured gap by 0.3 eV on average, and was up to about 1 eV too narrow in ionic ones."}, "notes": ["HSE06's band edges were sought on its k-mesh, at points where the ground state's bands lie at or near their edges, and where its own levels pointed to a narrower gap. So a place that symmetry doesn't fix is usually taken from those bands, and is only rough.", "Coordinates of k are in the reciprocal axes of the conventional cell."], "values": {"band_gap_eV": 1.26, "gap_type": "indirect", "valence_top_at": "near k = (0.97, 0.44, 0)", "conduction_bottom_at": "zone-boundary point k = (1, 0, 0)", "least_direct_gap_eV": 1.37, "least_direct_gap_at": "near k = (0.97, 0.44, 0)", "band_gap_with_spin_orbit_eV": 1.26}, "structure": {"cell": {"a": 13.891, "b": 4.204, "c": 6.689, "beta": 101.44}, "sites": [["La", "8f", 0.1432, 0.2147, 0.146], ["N", "8f", 0.221, 0.366, 0.5303], ["S", "4e", 0, 0.7248, 0.25]], "relaxed_in": "r²SCAN", "starting_structure": "a calculated one from the Alexandria database"}, "ground_state": {"method": "r²SCAN", "program": "dft", "energy_above_hull_meV_per_atom": 0, "band_gap_eV": 0.81, "magnetic_order": "none"}, "notes_on_the_results": {"notes": ["Spin–orbit coupling doesn't change the gap in r²SCAN on this structure, and so is taken not to change HSE06's."]}, "run_times": {"this_property": ["HSE06 single point with band energies (10 atoms, 80 k-points, bands at 4 k-points): 24 s on 16 vCPUs (AMD EPYC).", "r²SCAN+SOC single point with band energies (10 atoms, 80 k-points, with a search for the band edges over many further k-points): 16 s on 16 vCPUs (AMD EPYC).", "Together these used 11 vCPU-minutes.", "Of these, the runs added for a study of the band edges with spin–orbit coupling (methods run: r²SCAN+SOC) used 4.3 vCPU-minutes.", "A calculation may also rest on runs that weren't added for it."]}}